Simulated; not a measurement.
{"formula": "Y5P4O", "space_group": "I4", "property": "relaxed structure and formation energy", "method": {"name": "r²SCAN", "program": "dft", "known_error": "On compounds other than oxides and halides in our tests, it missed measured formation enthalpies by 0.06 eV per atom and volumes by 1.6% on average. Its competing phases and elements may have used any of our builds. Put on one zero, their energies agreed within 0.13 meV per atom in nine of ten, but about one magnetic run in fifty ended in another state."}, "notes": ["A learned potential took the relaxation's first steps, and DFT finished it. No distortion of lower symmetry was looked for, except any that an order of spins or orbitals brings, so the crystal may be unstable against one.", "The hull is built from a list of measured and predicted phases of these elements, in the same method. Most of those were relaxed by a learned potential and then loosely by DFT, which in a few left the potential's cell as it was.", "In our tests the cohesive energies of 22 transition metals missed by 0.4 eV per atom on average, and a compound carries its elements' errors in proportion.", "The states at the Fermi level are averaged over about 0.1 eV.", "A label such as Y1 counts that element's sites, in the structure's order.", "The formation energy is relative to hcp Y (ferromagnetic in r²SCAN, unlike the real metal; the moments lower that metal by about 40 meV per Y atom), black P (measured enthalpies usually start from red P or else from white P, which lies higher) and O₂ molecules.", "Our list of phases has no other structure of this formula, so none was compared."], "values": {"formation_energy_eV_per_atom": -2.066, "energy_above_hull_meV_per_atom": 80, "cohesive_energy_eV_per_atom": 5.76, "band_gap_eV": 0.0, "states_at_fermi_level_per_eV_per_atom": 0.19, "unenhanced_sommerfeld_coefficient_mJ_per_K2_per_mol_of_atoms": 0.44, "density_g_per_cm3": 4.53, "volume_Å3_per_atom": 21.4, "magnetic_order": "none", "dimensions_of_bonding": 3, "is_polar": true, "nearest_neighbours_Å": {"Y–O": 2.21, "Y–P": 2.76}, "neighbours": {"Y1": "1 O at 2.21 Å and 4 P at 2.76 Å [YOP₄ square pyramid]", "Y2": "1 O at 2.69 Å and 5 P at 2.78 to 2.82 Å [YOP₅ octahedron, angles 85 to 97°]", "P": "6 Y at 2.76 to 2.82 Å", "O": "5 Y (1 at 2.21 and 4 at 2.69 Å)"}, "shortest_distances_of_other_pairs_Å": {"Y–Y": 3.65}, "lowest_mixture_of_other_formulas": [{"formula": "YP", "space_group": "Fm-3m", "share_of_atoms": 0.467, "formation_energy_eV_per_atom": -1.872, "structure_is_from": "the Materials Project"}, {"formula": "Y6P5", "space_group": "C2/m", "share_of_atoms": 0.367, "formation_energy_eV_per_atom": -1.709, "structure_is_from": "Alexandria"}, {"formula": "Y2O3", "space_group": "Ia-3", "share_of_atoms": 0.167, "formation_energy_eV_per_atom": -3.871, "structure_is_from": "the Materials Project"}], "energy_above_that_mixture_meV_per_atom": 80}, "structure": {"cell": {"a": 8.725, "c": 5.623}, "sites": [["Y", "2a", 0, 0, 0], ["Y", "8c", 0.0976, 0.2904, 0.4429], ["P", "8c", 0.0964, 0.2992, 0.9429], ["O", "2a", 0, 0, 0.3929]], "relaxed_in": "r²SCAN", "before_relaxation": {"source": "a calculated one from the Alexandria database", "space_group": "I4", "cell": {"a": 8.732, "c": 5.627}, "sites": [["Y", "2a", 0, 0, 0], ["Y", "8c", 0.0979, 0.2904, 0.4451], ["P", "8c", 0.0962, 0.2994, 0.9453], ["O", "2a", 0, 0, 0.3972]]}}, "notes_on_the_results": {"notes": ["Through its 4 P and 1 O, Y1 shares edges with 8 Y, and corners with 8 Y (Y–P–Y 95 to 173°). Through its 5 P and 1 O, Y2 shares edges with 11 Y, and corners with 7 Y (Y–P/O–Y 95 to 178°).", "No lower state came from starting with parallel spins."]}, "run_times": {"relaxation_and_ground_state": ["The learned potential PET-MAD, first guess at the structure, which DFT may not use (10 atoms): 15 s on 4 vCPUs (Intel Xeon).", "r²SCAN single point, 5 runs (10 atoms): from 11 s (160 k-points, light settings) to 31 s (160 k-points, spin-polarised, light settings) on 4 vCPUs (Intel Xeon), summing to 1.9 min.", "r²SCAN relaxation (10 atoms, 180 k-points, 5 steps): 8 s on 16 vCPUs (AMD EPYC).", "r²SCAN single point with band energies (10 atoms, 256 k-points, bands at 191 k-points): 10 s on 16 vCPUs (AMD EPYC).", "Together these used 13 vCPU-minutes."]}}